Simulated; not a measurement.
{"formula": "Bi4Ta2O11", "space_group": "P-1", "property": "point defect", "of": {"defect": "Ti on Ta's site", "site": ["Ta", "2i", 0.4155, 0.703, 0.6865]}, "method": {"name": "r²SCAN supercell at one k-point, searched from several starting structures in PBEsol, corrected for its size, and set against HSE06's band edges", "program": "VASP 6.6.1, with our DFT code for the band edges and the permittivity, and pydefect 0.10.1 for the correction", "known_error": "Twenty-four acceptors' levels were 0.26 eV from measured ones on average, and mostly too deep; formation energies were 0.5 eV off for Schottky and Frenkel pairs, nearly all in halides, and a like calculation of neutral oxygen vacancies was 0.8 eV off."}, "notes": ["Where Ti has a partly filled d or f shell, its levels are less sure, since r²SCAN misplaces such a shell.", "The remaining notes are on the crystal's structure and ground state.", "With spin–orbit coupling a gap in r²SCAN is usually too narrow, so it needn't be nearer the real one than the gap without."], "caution": "Some of these results are doubtful; see the notes after them.", "structure": {"cell": {"a": 6.613, "b": 7.668, "c": 9.942, "alpha": 79.01, "beta": 89.57, "gamma": 89.87}, "sites": [["Bi", "2i", 0.0679, 0.0488, 0.3169], ["Bi", "2i", 0.1096, 0.5459, 0.3317], ["Bi", "2i", 0.2491, 0.8732, 0.023], ["Bi", "2i", 0.2644, 0.3749, 0.0196], ["Ta", "2i", 0.4105, 0.2024, 0.6906], ["Ta", "2i", 0.4155, 0.703, 0.6865], ["O", "2i", 0.0408, 0.0875, 0.1049], ["O", "2i", 0.0947, 0.6131, 0.118], ["O", "2i", 0.1316, 0.2576, 0.651], ["O", "2i", 0.1315, 0.6565, 0.673], ["O", "2i", 0.2832, 0.2691, 0.2623], ["O", "2i", 0.2862, 0.8542, 0.2629], ["O", "2i", 0.3428, 0.9464, 0.713], ["O", "2i", 0.3884, 0.1754, 0.8947], ["O", "2i", 0.4123, 0.6335, 0.9014], ["O", "2i", 0.4821, 0.4537, 0.685], ["O", "2i", 0.4941, 0.7823, 0.4998]], "relaxed_in": "r²SCAN", "starting_structure": "a calculated one from the Materials Project"}, "values": {"host_band_gap_eV": 4.06, "stable_charges": null, "transition_levels": [{"charges": "0/-1", "above_valence_band_eV": null, "below_conduction_band_eV": null}, {"charges": "-1/-2", "above_valence_band_eV": 3.57, "below_conduction_band_eV": 0.48}], "formation_energy_with_fermi_level_at_valence_band_top_eV": {"0": null, "-1": 1.98, "-2": 5.55}, "formation_energy_with_fermi_level_in_mid_gap_eV": -0.05, "growth_for_these_energies": {"favours_the_defect": "most", "chemical_potentials_from_elements_at_0_K_eV": {"Ti": -7.99, "Ta": -8.61}, "in_equilibrium_with": ["O₂ gas at 1000 K and 1 bar", "solid Bi₃TaO₇ (structure by analogy)", "solid Bi₃TiTaO₉ (structure by analogy)"]}, "unpaired_electrons": {"-1": 0, "-2": 1}}, "ground_state": {"method": "r²SCAN", "program": "our DFT code", "energy_above_hull_meV_per_atom": 0, "magnetic_order": "none"}, "notes_on_the_results": {"notes": ["Charges from +1 to −2 were calculated, in a supercell of 68 atoms whose images lie 10.1 Å apart. There, at one mean-value k-point, away from Γ, VASP relaxed ten defect structures with PBEsol, and then, with r²SCAN, the best at each charge that the defect held. A relaxation stops, often at its first step in the second functional, once it is predicted to gain under 4 meV more in the first or 8 meV in the second, and that gain is counted. One that runs out of steps may have up to 50 meV left. The size correction (after Kumagai and Oba) uses a static permittivity of 33 to 89 by axis. Of two sites it is on the one that is lowest at a charge of −1, by 0.03 eV in PBEsol. Its other charges were started only there, and on another site its levels may differ.", "Aligned by the mean electrostatic potential, HSE06's valence-band top lies 0.52 eV below r²SCAN's, and its conduction-band bottom 0.25 eV above r²SCAN's, whose gap is 3.29 eV with the supercell's settings. These values leave out spin–orbit coupling, which narrows the ground state's gap by 0.38 eV. Unless it is said below, a deep level stays put while those edges move, so its depth changes by that edge's shift.", "The level (0/−1) isn't settled: at a charge of 0, the search for a trapped hole found only one that has at most a quarter of its orbital on any one atom, and whose depth this method can't give. Such a carrier can still be a small polaron that one atom shares with its neighbours. By r²SCAN or r²SCAN+rVV10, with the self-interaction taken out, most that we examined had over two thirds of their orbital on seven atoms.", "At a charge of −1, it has 6 O at 1.89 to 2.12 Å, where Ta had 6 O at 1.91 to 2.10 Å. At a charge of −2, with one unpaired electron and 52% of the atoms' spin on one Ti, it has 6 O at 1.94 to 2.15 Å, where Ta had 6 O at 1.91 to 2.10 Å. At a charge of +1, it has 6 O at 1.89 to 2.11 Å, where Ta had 6 O at 1.91 to 2.10 Å.", "These further numbers aren't settled. At a charge of 0 the search for a trapped hole found one that is bound by 0.64 eV, but only 22% of it lies on its leading atom. The distortion that traps the hole costs 0.72 eV, so that its light would peak at 2.69 eV.", "At a charge of +1, but for the move of the valence-band top to HSE06's, holes are bound hardly more deeply than in the perfect crystal, if at all, and may lie on the host. So that charge isn't counted. Whether a charge more positive than 0 is stable isn't known, since that turns on an energy that this method can't give.", "These numbers aren't settled, and are only for information. The charges that came out stable are +1, −1 and −2. With the Fermi level at the valence-band top, the formation energy came out at 0.07 eV at a charge of +1 and 1.96 eV or less at 0. A bound isn't a run's energy, but that of the next charge with a weakly bound carrier added. Counted from the valence-band top, the runs put the level (+1/−1) at 0.95 eV.", "O₂ is taken as no richer than at 1000 K and 1 bar, and all else is at 0 K. With the Fermi level less than 2.08 eV below the conduction-band bottom its energy is below zero, so it would form until it had pushed the Fermi level back.", "By this method, the last electron at a charge of −2 is bound hardly more deeply, if at all, than one that traps itself in the perfect crystal, which gains 0.51 eV with its self-interaction avoided. So it may belong or pass to the host, and that charge may not be stable. This Ti has no valence electron left to give once the defect's charge is −1, so at +1 the further holes are on the host's atoms, some of which may have formed a new bond. Only the nearest neighbours are listed, so longer bonds may be left out. In such a compound of Bi and Ta, HSE06's gap may be too wide as well as too narrow, and the levels' depths err with it. The edges' error also passes into the formation energies of charged states, and of those with a shallow or localised carrier.", "The remaining notes are on the crystal's structure and ground state.", "The ground state's band edges weren't searched for again with spin–orbit coupling, so its gap with that may be too wide.", "Without spin–orbit coupling, a wide gap in r²SCAN of an oxide of Bi is typically within about 10% of the measured edge of absorption."]}, "run_times": {"this_property": ["Our DFT code, r²SCAN single point (34 atoms, 18 k-points): 9 s on 16 vCPUs (AMD EPYC).", "Our DFT code, HSE06 single point with band energies (34 atoms, 18 k-points, bands at 2 k-points): 4.4 min on 16 vCPUs (AMD EPYC).", "Our DFT code, r²SCAN single point with band energies (34 atoms, 48 k-points, bands at 4 k-points): 16 s on 16 vCPUs (AMD EPYC).", "Our DFT code, r²SCAN DFPT Γ-point phonons, permittivity and Born charges with their ground state (34 atoms, 18 k-points, further k-points of its own for the field's response): 2.5 min on 16 vCPUs (AMD EPYC).", "pydefect, finite-size charge corrections, 17 runs: 1 to 2 s each on 4 vCPUs, summing to 33 s.", "Its runs, timed or not, include those on the perfect crystal, and any on an element, but not those behind its hull of competing phases."]}}